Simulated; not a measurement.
{"formula": "Ca3BiP", "space_group": "Pnma", "property": "band gap", "method": {"name": "HSE06, without phonons or spin–orbit coupling, but for the values that name the coupling", "program": "dft", "known_error": "In our tests on 56 compounds of Tl, Pb or Bi, HSE06 without spin–orbit coupling missed the measured gap by 0.5 eV on average, and was usually too wide."}, "notes": ["The change that spin–orbit coupling makes to the gap is from HSE06 made self-consistent with it.", "In our tests on 16 gaps under 4 eV, HSE06 with the coupling was 0.2 eV narrower than measured on average, and it can be 1 eV narrower in an ionic crystal."], "structure": {"cell": {"a": 7.785, "b": 10.643, "c": 7.479}, "sites": [["Ca", "4c", 0.0385, 0.25, 0.0992], ["Ca", "8d", 0.1986, 0.0506, 0.6961], ["Bi", "4c", 0.4391, 0.25, 0.9842], ["P", "4a", 0, 0, 0]], "relaxed_in": "r²SCAN+rVV10", "starting_structure": "a calculated one from the Open Quantum Materials Database"}, "values": {"band_gap_eV": 1.45, "gap_type": "direct", "valence_top_at": "Γ", "conduction_bottom_at": "Γ", "least_direct_gap_eV": 1.45, "band_gap_with_spin_orbit_eV": 1.11, "least_direct_gap_with_spin_orbit_eV": 1.11}, "ground_state": {"method": "r²SCAN+rVV10", "program": "dft", "energy_above_hull_meV_per_atom": 0, "band_gap_eV": 1.37, "band_gap_with_spin_orbit_eV": 1.08, "magnetic_order": "none"}, "run_times": {"this_property": ["HSE06 single point with band energies (20 atoms, 24 k-points, bands at 3 k-points): 57 s on 32 vCPUs (AMD EPYC).", "HSE06 single point (20 atoms, 8 k-points): 18 s on 16 vCPUs (AMD EPYC).", "HSE06+SOC single point (20 atoms, 8 k-points): 1.9 min on 16 vCPUs (AMD EPYC).", "Together these used 66 vCPU-minutes."]}}